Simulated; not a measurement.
{"formula": "Pd3P", "space_group": "Pnma", "property": "plasma frequency and Fermi velocity", "method": {"name": "r²SCAN", "program": "The DFT code and BoltzTraP2 26.3.1", "known_error": "In our tests on 28 metals, its plasma frequencies missed the measured ones by 13% in the median and were mostly too high, most of all in the magnets Fe and FeSn, at 1.7 and 2.6 times the measured."}, "notes": ["BoltzTraP2 interpolated the bands from 385 irreducible k-points. The sums over the Fermi surface are at 300 K, without spin–orbit coupling. The plasma frequency is Drude's, unscreened. All electrons are taken to have one mean free path λ, which isn't calculated. Correlations that make electrons heavier are left out."], "caution": "The crystal's structure or ground state is in some doubt; see the notes after the results.", "values": {"plasma_frequency_eV": 3.75, "rms_fermi_velocity_1e5_m_per_s": 4.93, "resistivity_times_mean_free_path_1e-16_ohm_m2": 18.2, "lowest_plasma_frequency_eV": 3.57, "highest_plasma_frequency_eV": 3.99, "resistivity_times_mean_free_path_along_best_axis_1e-16_ohm_m2": 16.8, "resistivity_times_mean_free_path_along_worst_axis_1e-16_ohm_m2": 20.3}, "structure": {"cell": {"a": 6.034, "b": 7.455, "c": 5.21}, "sites": [["Pd", "4c", 0.0277, 0.25, 0.1299], ["Pd", "8d", 0.1729, 0.0632, 0.6637], ["P", "4c", 0.3812, 0.25, 0.959]], "relaxed_in": "r²SCAN", "starting_structure": "a measured one from the Crystallography Open Database"}, "ground_state": {"method": "r²SCAN", "program": "dft", "energy_above_hull_meV_per_atom": 0, "magnetic_order": "none"}, "notes_on_the_results": {"notes": ["The plasma frequency is 3.99 eV along c, 3.68 along a and 3.57 along b, with a root mean square of 3.75.", "The resistivity times λ is 16.8 × 10⁻¹⁶ Ω m² along c, 17.9 along a and 20.3 along b, with a harmonic mean of 18.2.", "The remaining notes are on the crystal's structure and ground state.", "Learned potentials relaxed some other structures of this formula and put them higher, and DFT didn't calculate them, so one may still be lower."]}, "run_times": {"this_property": ["r²SCAN single point with band energies, 5 runs (16 atoms, 200 k-points): from 11 s (bands at 72 k-points) to 28 s (bands at 320 k-points) on 16 vCPUs (AMD EPYC), summing to 1.8 min.", "BoltzTraP2, band interpolation and Boltzmann transport, 3 runs (16 atoms): from 3 s (6 bands, 72 irreducible k-points) to 4 s (7 bands, 385 irreducible k-points) on 4 vCPUs (Intel Xeon), summing to 10 s.", "Together these used 29 vCPU-minutes."]}}